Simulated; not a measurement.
{"formula": "SrCa2Ni9", "space_group": "R-3m", "property": "relaxed structure and formation energy", "method": {"name": "r²SCAN", "program": "dft", "known_error": "On magnetic metals in our tests, it missed measured formation enthalpies by 0.08 eV per atom and volumes by 2% on average. Its competing phases and elements may have used any of our builds. Put on one zero, their energies agreed within 0.13 meV per atom in nine of ten, but about one magnetic run in fifty ended in another state."}, "notes": ["A learned potential took the relaxation's first steps, and DFT finished it. No distortion of lower symmetry was looked for, except any that an order of spins or orbitals brings, so the crystal may be unstable against one.", "The hull is built from a list of measured and predicted phases of these elements, in the same method. Most of those were relaxed by a learned potential and then loosely by DFT, which in a few left the potential's cell as it was.", "In our tests the cohesive energies of 22 transition metals missed by 0.4 eV per atom on average, and a compound carries its elements' errors in proportion.", "The states at the Fermi level are averaged over about 0.1 eV.", "A label such as Ni1 counts that element's sites, in the structure's order.", "Our list of phases has no other structure of this formula, so none was compared.", "r²SCAN can give a metal moments that are too large, or that the real one lacks, and can choose the wrong order."], "caution": "Some of these results are doubtful; see the notes after them.", "structure": {"cell": {"a": 5.019, "c": 24.02}, "sites": [["Sr", "3a", 0, 0, 0], ["Ca", "6c", 0, 0, 0.141], ["Ni", "3b", 0, 0, 0.5], ["Ni", "6c", 0, 0, 0.3319], ["Ni", "18h", 0.165, 0.835, 0.4145]], "relaxed_in": "r²SCAN", "before_relaxation": {"source": "a calculated one from the Alexandria database", "space_group": "R-3m", "cell": {"a": 5.076, "c": 24.212}, "sites": [["Sr", "3a", 0, 0, 0], ["Ca", "6c", 0, 0, 0.1411], ["Ni", "3b", 0, 0, 0.5], ["Ni", "6c", 0, 0, 0.3321], ["Ni", "18h", 0.1652, 0.8348, 0.4149]]}}, "values": {"formation_energy_eV_per_atom": -0.063, "energy_above_hull_meV_per_atom": 26, "cohesive_energy_eV_per_atom": 4.05, "band_gap_eV": 0.0, "states_at_fermi_level_per_eV_per_atom": 0.69, "unenhanced_sommerfeld_coefficient_mJ_per_K2_per_mol_of_atoms": 1.63, "density_g_per_cm3": 6.62, "volume_Å3_per_atom": 14.56, "magnetic_order": "ferromagnetic", "kind_of_order_is_decided_in_this_method": false, "net_moment_μB_per_formula_unit": 3.09, "dimensions_of_bonding": 3, "is_polar": false, "nearest_neighbours_Å": {"Ni–Ni": 2.41, "Ca–Ni": 2.89, "Sr–Ni": 2.9}, "neighbours": {"Sr": "18 Ni (6 at 2.90 and 12 at 3.18 Å) and 2 Ca at 3.39 Å", "Ca": "12 Ni (6 at 2.89, 3 at 2.96 and 3 at 3.04 Å), 3 Ca at 3.15 Å and 1 Sr at 3.39 Å", "Ni1": "6 Ni at 2.51 Å and 6 Ca at 2.96 Å [icosahedron]", "Ni2": "9 Ni (3 at 2.41, 3 at 2.45 and 3 at 2.90 Å) and 3 Sr at 2.90 Å", "Ni3": "7 Ni at 2.41 to 2.53 Å, 3 Ca (2 at 2.89 and 1 at 3.04 Å) and 2 Sr at 3.18 Å [icosahedron]"}, "lowest_mixture_of_other_formulas": [{"formula": "Ca2Ni7", "space_group": "R-3m", "share_of_atoms": 0.75, "formation_energy_eV_per_atom": -0.105, "structure_is_from": "the Materials Project"}, {"formula": "Sr2Ni3", "space_group": "P-3m1", "share_of_atoms": 0.208, "formation_energy_eV_per_atom": -0.048, "structure_is_from": "OQMD"}, {"formula": "Ni", "share_of_atoms": 0.042}], "energy_above_that_mixture_meV_per_atom": 26}, "notes_on_the_results": {"notes": ["The formation energy is relative to fcc Sr (ferromagnetic in r²SCAN, unlike the real metal; the moments lower that metal by about 8 meV per Sr atom), fcc Ca and ferromagnetic fcc Ni.", "The relaxed crystal is itself among the listed phases, one from Alexandria.", "The magnetic order is undecided, since the lowest states are too close to rank with confidence."]}, "run_times": {"relaxation_and_ground_state": ["The learned potential PET-OMat, first guess at the structure, which DFT may not use (12 atoms): 15 s on 4 vCPUs (AMD EPYC).", "r²SCAN single point, 8 runs (12 atoms): from 11 s (64 k-points, spin-polarised) to 54 s (256 k-points, spin-polarised, light settings) on 4 vCPUs (Intel Xeon), summing to 4.3 min.", "r²SCAN single point, 13 runs (spin-polarised): from 8 s (24 atoms, 128 k-points, light settings) to 34 s (24 atoms, 256 k-points) on 16 vCPUs (AMD EPYC), summing to 4.0 min.", "r²SCAN relaxation, 3 runs (spin-polarised, 5 steps): from 16 s (12 atoms, 256 k-points) to 22 s (24 atoms, 128 k-points) on 16 vCPUs (AMD EPYC), summing to 56 s.", "r²SCAN single point with band energies (12 atoms, 512 k-points, bands at 150 k-points, spin-polarised): 52 s on 16 vCPUs (Intel Xeon).", "Together these used 1.9 vCPU-hours."]}}